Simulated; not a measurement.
{"formula": "CuNb2O6", "space_group": "Pbcn", "property": "shifts of the vibrations at Γ with pressure", "method": {"name": "harmonic modes at Γ, from force constants by displacements in r²SCAN, in cells with 2% less and more volume, with the shape and atoms relaxed, in the same magnetic order", "program": "The DFT code, with our own scripts for the modes and their slopes", "known_error": "We haven't tested a magnet's slopes against measurement, but in 14 insulators without moments, half of 62 measured slopes, all under 10 cm⁻¹ per GPa, were met within 0.4."}, "notes": ["A Grüneisen parameter is −d ln ν/d ln V, and a slope is that times the frequency over the bulk modulus, both at zero pressure and 0 K.", "In our tests, two codes' Grüneisen parameters differed by up to 0.15 for lines above 170 cm⁻¹, and mostly by up to 0.4 for those from 90 to 150, and none under 90 was compared. For a line near 90 cm⁻¹ that pressure softens fast, they were −5.9 and −4.4.", "Polar modes are taken at their transverse frequencies.", "The remaining notes are on the crystal's structure and ground state.", "r²SCAN can choose the wrong magnetic order, or give one to a crystal that really has none."], "caution": "The crystal's structure or ground state is in some doubt; see the notes after the results.", "structure": {"cell": {"a": 14.133, "b": 5.605, "c": 5.138}, "sites": [["Cu", "4c", 0, 0.1694, 0.25], ["Nb", "8d", 0.1594, 0.3151, 0.7106], ["O", "8d", 0.0843, 0.09, 0.8449], ["O", "8d", 0.0919, 0.399, 0.3918], ["O", "8d", 0.2408, 0.3687, 0.0366]], "relaxed_in": "r²SCAN", "starting_structure": "a measured one from the Crystallography Open Database"}, "values": {"highest_mode_slope_cm-1_per_GPa": -0.6, "highest_mode_gruneisen_parameter": -0.09, "least_gruneisen_parameter_of_modes_from_50_cm-1": null, "modes": [{"frequency_cm-1": 64, "symmetry": "Ag", "allowed_in": "Raman", "gruneisen_parameter": 4.6, "slope_cm-1_per_GPa": 2.3, "kinetic_energy_and_motion": "Nb 72%, O 28%"}, {"frequency_cm-1": 294, "symmetry": "Ag", "allowed_in": "Raman", "gruneisen_parameter": 0.48, "slope_cm-1_per_GPa": 1.1, "kinetic_energy_and_motion": "O 83%, Cu 17%"}, {"frequency_cm-1": 306, "symmetry": "Ag", "allowed_in": "Raman", "gruneisen_parameter": 0.89, "slope_cm-1_per_GPa": 2.1, "kinetic_energy_and_motion": "O 58%, Cu 22%, Nb 20%"}, {"frequency_cm-1": 363, "symmetry": "Ag", "allowed_in": "Raman", "gruneisen_parameter": 0.49, "slope_cm-1_per_GPa": 1.4, "kinetic_energy_and_motion": "O 75%, Nb 18%"}, {"frequency_cm-1": 405, "symmetry": "Ag", "allowed_in": "Raman", "gruneisen_parameter": 0.62, "slope_cm-1_per_GPa": 1.9, "kinetic_energy_and_motion": "O 80%, Nb 19%"}, {"frequency_cm-1": 500, "symmetry": "Ag", "allowed_in": "Raman", "gruneisen_parameter": 0.97, "slope_cm-1_per_GPa": 3.8, "kinetic_energy_and_motion": "O 96%; stretches Nb–O"}, {"frequency_cm-1": 505, "symmetry": "Ag", "allowed_in": "Raman", "gruneisen_parameter": 1.25, "slope_cm-1_per_GPa": 4.9, "kinetic_energy_and_motion": "O 97%; stretches Nb–O"}, {"frequency_cm-1": 624, "symmetry": "Ag", "allowed_in": "Raman", "gruneisen_parameter": 0.91, "slope_cm-1_per_GPa": 4.4, "kinetic_energy_and_motion": "O 89%; stretches Nb–O"}, {"frequency_cm-1": 896, "symmetry": "Ag", "allowed_in": "Raman", "gruneisen_parameter": -0.08, "slope_cm-1_per_GPa": -0.6, "kinetic_energy_and_motion": "O 88%; stretches Nb–O"}, {"frequency_cm-1": 897, "symmetry": "B2g", "allowed_in": "Raman", "gruneisen_parameter": -0.09, "slope_cm-1_per_GPa": -0.6, "kinetic_energy_and_motion": "O 88%; stretches Nb–O"}], "other_modes_as_cm-1_and_gruneisen_parameter": [[74, 1.4], [92, 1.2], [94, 1.3], [118, 2.2], [130, 1.1], [131, 1.8], [132, 1.1], [144, 1.3], [151, 0.4], [162, 3.0], [166, 0.3], [169, 1.2], [174, 1.96], [175, 0.84], [182, 1.23], [190, -0.19], [193, -0.03], [198, 1.33], [201, 0.66]], "bulk_modulus_GPa": 129, "percent_change_of_axes_for_1_percent_of_volume": {"a": 0.35, "b": 0.2, "c": 0.46}}, "ground_state": {"method": "r²SCAN", "program": "dft", "energy_above_hull_meV_per_atom": 6, "magnetic_order": "antiferromagnetic"}, "notes_on_the_results": {"notes": ["The lines at 123, 128, 146, 153, 835 and 843 cm⁻¹ move too unevenly on the two sides to have a single slope. Squeezing and stretching give Grüneisen parameters of 3.55 and 1.96 at 123 cm⁻¹; 4.53 and 2.44 at 128 cm⁻¹; 2.72 and 0.49 at 146 cm⁻¹; 0.09 and −1.13 at 153 cm⁻¹; −0.17 and −0.37 at 835 cm⁻¹; −0.11 and −0.30 at 843 cm⁻¹. Any other figure for such a line is the mean of the two sides', and counts as no value.", "71 more frequencies, from 207 to 873 cm⁻¹, aren't listed.", "A separate calculation of its harmonic spectrum, by frozen waves, found no imaginary mode at its own wavevectors.", "The remaining notes are on the crystal's structure and ground state.", "Without a U, the gap in r²SCAN of a compound with moments on an open d shell can be several times too narrow."]}, "run_times": {"this_property": ["r²SCAN relaxation in a fixed cell, 6 runs (36 atoms, 100 k-points, spin-polarised): from 4.0 min (7 steps) to 5.7 min (8 steps) on 16 vCPUs (AMD EPYC), summing to 29 min.", "r²SCAN finite-difference Γ-point phonons with their ground state, 3 runs (36 atoms, 60 k-points, spin-polarised): 47 to 49 min each on 16 vCPUs (AMD EPYC), summing to 2.4 h.", "Together these used 46 vCPU-hours."]}}